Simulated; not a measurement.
{"formula": "Cs2CdI4", "space_group": "P2_1/m", "property": "band gap under pressure", "method": {"name": "r²SCAN+rVV10, from cells of slightly less and more volume with the shape and atoms relaxed, at 0 K", "program": "dft", "known_error": "In our tests of r²SCAN on nine mostly stiff crystals without moments, the gap's dE/d ln V was on average 1.0 eV from the measured one and its dE/dP 7 meV per GPa, though a soft crystal's error per GPa can be many times that."}, "notes": ["The slopes leave out spin–orbit coupling, which can change them.", "The remaining notes are on the crystal's structure and ground state.", "The gap of a halide in r²SCAN+rVV10 is typically 25 to 35% too narrow, by our tests.", "With spin–orbit coupling a gap in r²SCAN+rVV10 is usually too narrow, so it needn't be nearer the real one than the gap without."], "structure": {"cell": {"a": 7.784, "b": 8.287, "c": 11.015, "beta": 110.95}, "sites": [["Cs", "2e", 0.1575, 0.25, 0.4655], ["Cs", "2e", 0.712, 0.25, 0.9084], ["Cd", "2e", 0.5895, 0.25, 0.2793], ["I", "2e", 0.2155, 0.25, 0.1386], ["I", "2e", 0.6891, 0.25, 0.5517], ["I", "4f", 0.2401, 0.0142, 0.786]], "relaxed_in": "r²SCAN+rVV10", "starting_structure": "a measured one from the Crystallography Open Database"}, "values": {"gap_slope_with_pressure_meV_per_GPa": -156, "gap_slope_with_log_volume_eV": 1.6, "least_direct_gap_slope_with_log_volume_eV": 1.6, "hydrostatic_bulk_modulus_GPa": 10.3}, "ground_state": {"method": "r²SCAN+rVV10", "program": "dft", "energy_above_hull_meV_per_atom": 0, "band_gap_eV": 3.24, "band_gap_with_spin_orbit_eV": 3.04, "magnetic_order": "none"}, "notes_on_the_results": {"notes": ["With 2% less and more volume (steps of 0.02 in ln V), and the shape and atoms relaxed, the pressure changes by +0.22 and −0.19 GPa, which is a bulk modulus of 10.3 GPa. Each 1% of volume changes a by 0.49%, b by 0.34% and c by 0.30%, and the angles too.", "The r²SCAN+rVV10 gap changes by −33 meV when squeezed and by +31 meV when stretched, so dE/d ln V is 1.60 eV and dE/dP is −156.1 meV per GPa.", "The gap stays direct, so the least direct gap has nearly the same slope."]}, "run_times": {"this_property": ["r²SCAN+rVV10 relaxation in a fixed cell, 7 runs (14 atoms, 72 k-points): from 16 s (1 step) to 39 s (4 steps) on 16 vCPUs (AMD EPYC), summing to 3.2 min.", "r²SCAN+rVV10 single point with band energies, 3 runs (14 atoms, bands at 42 k-points): from 13 s (20 k-points) to 16 s (18 k-points) on 16 vCPUs (AMD EPYC), summing to 42 s.", "Together these used 63 vCPU-minutes."]}}